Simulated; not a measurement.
{"formula": "Ta4AlC3", "space_group": "P6_3/mmc", "property": "relaxed structure and ground state", "method": {"name": "optB86b-vdW", "program": "VASP 6.6.1", "in_general": "The crystal is relaxed with density functional theory in VASP, a plane-wave PAW code, using optB86b-vdW, a nonlocal van der Waals functional, with spin. DFT starts from a learned potential's guess (PET-MAD or PET-OMat) where that lies near the starting structure, and from the starting structure too where the guess goes far. A few collinear magnetic orders are tried wherever a moment survives, and the relaxation keeps the starting symmetry unless such an order lowers it. All this is at 0 K, for perfectly ordered crystals, without zero-point energy, spin–orbit coupling or a Hubbard U. VASP gives the energies, forces and stresses, and our own optimiser moves the atoms and the cell, with the stress corrected for the finite cutoff.", "caveats": ["Two forms have this group. This is β, with some Ta in trigonal prisms of C, and α is calculated apart."]}, "values": {"volume_Å3_per_atom": 12.72, "density_g_per_cm3": 12.84, "formation_energy_eV_per_atom": -0.57, "band_gap_eV": 0.0, "magnetic_order": "none"}, "structure": {"cell": {"a": 3.089, "c": 24.627}, "sites": [["Ta", "4f", "1/3", "2/3", 0.0547], ["Ta", "4f", "1/3", "2/3", 0.6594], ["Al", "2c", "1/3", "2/3", 0.25], ["C", "2a", 0, 0, 0], ["C", "4e", 0, 0, 0.1103]], "relaxed_in": "optB86b-vdW", "starting_structure": "a calculated one from the Materials Project", "before_relaxation": {"space_group": "P6_3/mmc", "cell": {"a": 3.108, "c": 24.682}, "sites": [["Ta", "4f", "1/3", "2/3", 0.0546], ["Ta", "4f", "1/3", "2/3", 0.6592], ["Al", "2c", "1/3", "2/3", 0.25], ["C", "2a", 0, 0, 0], ["C", "4e", 0, 0, 0.1103]]}}, "notes_on_the_results": {"notes": ["Relaxed Ta₄AlC₃: space group P6_3/mmc, 16 atoms in the primitive cell, 12.72 Å³ per atom, 12.84 g/cm³", "Neighbours: Ta1 has 6 C (3 at 2.24 and 3 at 2.25 Å) and 12 Ta (6 at 3.09, 3 at 3.13 and 3 at 3.23 Å) [TaC₆ trigonal prism]. Ta2 has 3 C at 2.16 Å, 3 Al at 2.86 Å and 9 Ta (6 at 3.09 and 3 at 3.13 Å). Al has 6 Ta at 2.86 Å and 6 Al at 3.09 Å [anticuboctahedron]. C1 has 6 Ta at 2.24 Å. C2 has 6 Ta (3 at 2.16 and 3 at 2.25 Å).", "Formation energy: −0.570 eV per atom, from bcc Ta (space group Im-3m), fcc Al (space group Fm-3m) and graphite (space group P6_3/mmc).", "Magnetism: no moments. No lower state came from starting with parallel spins.", "Band gap (optB86b-vdW): none, so it is a metal. Its electrons could fill whole bands, but these overlap the next by at least 1.58 eV. The density of states at the Fermi level, averaged over about 0.1 eV, is 0.27 per eV per atom."]}, "run_times": {"this_calculation": ["The learned potential PET-MAD, first guess at the structure, which DFT may not use (16 atoms): 8 s on 4 vCPUs (AMD EPYC).", "VASP, optB86b-vdW single point, 4 runs (16 atoms): from 76 s (36 k-points, spin-polarised, light settings) to 3.4 min (200 k-points, light settings) on 32 vCPUs, summing to 8.3 min.", "The learned potential PET-OMat, finite-difference Hessian to precondition DFT's relaxation, 2 runs (16 atoms): 10 to 15 s each on 4 vCPUs (AMD EPYC).", "VASP, optB86b-vdW relaxation, 2 runs (16 atoms, 4 steps): 3.4 min (200 k-points) and 8.7 min (338 k-points) on 32 vCPUs (AMD EPYC).", "VASP, optB86b-vdW single point with band energies (16 atoms, 338 k-points, bands at 90 k-points): 2.9 min on 32 vCPUs (AMD EPYC).", "Together these used 12 vCPU-hours."]}}